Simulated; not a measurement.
{"material": "amorphous In₃₉Ga₃₀Zn₁₉Sn₁₂ oxide", "nominal_atomic_percent": {"Ga": 12.17, "In": 15.82, "O": 59.43, "Sn": 4.87, "Zn": 7.71}, "how_its_cells_were_made": "The learned potential PET-MAD-S 1.6 cooled 6 melts of about 100 atoms (starting temperature 3100 to 3600 K) at 69 to 80 K/ps, with its pressure corrected to DFT's, to 45% of their starting temperature, and then to 300 K in a few ps. VASP, in r²SCAN+rVV10 without spin, then relaxed each glass's atoms and volume at 0 K. Springs kept the hot anions from pairing. So fast a quench leaves more disorder than a real glass has, and the composition may really crystallise or unmix.", "cell": "Number 2 of 6. One cell's values scatter about the glass's.", "atoms_in_the_cell": {"Ga": 12, "In": 16, "O": 60, "Sn": 5, "Zn": 8}, "structure": {"method": "A learned potential's quench, last relaxed in r²SCAN+rVV10 by our DFT code.", "cubic_cell_side_angstrom": 10.773, "positions_angstrom": {"Ga": [[0.61, 5.78, 4.35], [9.32, 10.56, 7.4], [9.99, 6.22, 1.49], [8.41, 4.84, 3.68], [3.56, 5.58, 3.69], [10.06, 8.35, 3.19], [3.57, 4.29, 6.72], [6.96, 7.13, 3.48], [4.82, 4.02, 9.53], [10.69, 2.92, 0.18], [10.05, 10.72, 10.36], [5.36, 10.7, 2.71]], "In": [[1.93, 5.18, 0.34], [8.17, 1.58, 2.25], [7.46, 9.07, 0.95], [5.68, 3.5, 4.51], [9.17, 7.43, 6.08], [6.38, 8.96, 8.36], [4.74, 6.92, 0.6], [2.4, 8.28, 2.82], [4.29, 8.95, 5.37], [9.45, 7.24, 9.54], [0.64, 3.07, 7.18], [4.27, 2.65, 1.68], [0.68, 3.0, 3.39], [10.72, 0.13, 4.73], [5.45, 1.57, 7.32], [3.11, 1.24, 4.64]], "O": [[10.11, 6.67, 7.75], [2.88, 10.38, 5.84], [5.09, 7.91, 7.05], [4.95, 1.6, 3.45], [7.8, 8.4, 9.78], [0.44, 6.83, 2.77], [1.33, 1.36, 8.01], [7.72, 3.03, 3.83], [9.09, 0.68, 8.94], [0.75, 9.6, 3.2], [7.56, 6.09, 6.89], [0.41, 7.18, 5.43], [8.77, 6.86, 3.97], [5.73, 10.71, 5.99], [10.75, 9.11, 9.79], [9.22, 8.02, 1.54], [4.52, 5.16, 8.1], [0.07, 9.97, 6.66], [6.71, 5.45, 4.19], [6.72, 3.16, 6.51], [0.18, 6.37, 10.73], [8.06, 9.15, 6.99], [1.02, 1.96, 5.28], [2.88, 6.75, 10.1], [9.39, 3.43, 7.11], [8.68, 0.74, 5.88], [7.17, 10.66, 3.23], [8.49, 5.15, 1.8], [0.49, 4.08, 1.52], [1.08, 3.46, 9.63], [6.7, 3.24, 9.22], [4.04, 2.5, 8.62], [5.78, 10.36, 0.98], [3.49, 1.11, 0.44], [8.91, 2.7, 0.31], [3.93, 9.81, 3.38], [1.82, 4.75, 6.97], [6.05, 0.26, 8.91], [3.18, 6.4, 1.92], [4.9, 8.37, 9.83], [6.36, 8.33, 4.74], [4.47, 5.2, 5.4], [8.46, 5.23, 9.63], [1.98, 4.65, 4.02], [3.46, 3.78, 0.06], [4.61, 4.27, 2.89], [2.33, 9.23, 0.96], [5.76, 5.21, 10.72], [9.21, 9.28, 4.54], [4.09, 2.63, 5.92], [0.62, 1.11, 0.2], [2.2, 8.08, 7.93], [3.25, 7.32, 4.44], [8.56, 0.09, 0.69], [6.49, 2.54, 1.13], [10.03, 1.44, 3.15], [2.3, 1.77, 2.76], [6.28, 7.58, 1.88], [2.78, 10.37, 9.22], [10.08, 4.43, 4.34]], "Sn": [[7.45, 4.17, 0.29], [2.41, 1.75, 9.63], [1.94, 8.6, 9.89], [7.42, 10.05, 5.13], [7.83, 4.39, 7.88]], "Zn": [[3.92, 7.07, 8.38], [1.83, 10.25, 7.41], [1.17, 6.66, 7.16], [8.5, 2.61, 5.57], [1.89, 0.26, 1.61], [7.4, 1.24, 10.02], [5.85, 6.34, 6.09], [4.53, 10.38, 10.28]]}}, "density": {"method": "The volume that VASP's r²SCAN+rVV10 gave after the learned potential's quench.", "known_error": "It was 4% from the measured density (root mean square) in 45 oxide glasses and dense films.", "g_per_cm3": 6.31}, "thermal_conductivity": {"method": "Calculated by the harmonic theory of Allen and Feldman, in r²SCAN+rVV10 without spin, by our plane-wave PAW DFT code. That relaxed the cell's atoms again at its volume, to 0.003 eV/Å, and found its force constants by perturbation theory, at 500 eV and Γ. They were interpolated to 4×4×4 wavevectors, with the long-ranged forces of the Born charges. A mode's diffusivity sums its couplings to the others by the heat flux, and we gave that sum's delta function a Gaussian's standard deviation of 0.99 meV, which is four spacings of the lower half of the modes. The modes have Bose–Einstein statistics, and the structure is frozen at every temperature. Anharmonicity, the long free paths of sound waves, any electrons' heat and a film's interfaces are left out.", "known_error": "It usually reads low, and it failed its check on films. For about 55 bulk oxide glasses at room temperature, it gave a median 0.8 of the measured value, and 0.65 to 1.1 for eight in ten. About a quarter of those were measured as diffusivities, which we multiplied by our own heat capacities. For 19 oxide and nitride films the median was 0.8 too, but that range was 0.5 to 1.6, and it predicted the changes between one laboratory's films no better than assuming none. In–Zn and In–Ga–Zn oxides read 0.45 to 0.75, and no oxide of Hf or Zr could be checked. Other temperatures are nearly unchecked, and the cold values can be much lower still, as Si₃N₄'s was at 100 K.", "at_300_k_w_per_m_k": 0.85, "along_x_y_and_z_at_300_k_w_per_m_k": [0.887, 0.789, 0.873], "by_temperature_w_per_m_k": {"100 K": 0.489, "150 K": 0.636, "200 K": 0.735, "250 K": 0.803, "300 K": 0.85, "400 K": 0.906, "500 K": 0.937, "600 K": 0.956}}, "dielectric_response": {"method": "Perturbation theory in r²SCAN+rVV10 by our DFT code, on a shifted 2×2×2 mesh, with the ions' part from the harmonic modes at Γ. One soft mode can dominate that part in a cell.", "known_error": "These weren't themselves checked against measurements. In 356 oxide cells both constants were a median 2% above those of a method in VASP, whose static constant erred by about 25% against measured oxides. That one was 1.6 to 1.8 times too high for five of nine films with much La or Zr, and only 0.4 to 0.6 of the four highest measured constants, those of Nb₂O₅, SrTa₂O₆, LaLuO₃ and a bismuth borate.", "electronic_dielectric_constant": 4.2, "static_dielectric_constant": 17.1, "mean_born_charges_e": {"Ga": 2.88, "In": 3.31, "O": -2.09, "Sn": 3.97, "Zn": 2.23}}, "run_times": ["r²SCAN+rVV10 relaxation, perturbation theory with a field and Allen–Feldman sums in our DFT code (101 atoms): 695 s on 16 vCPUs (AMD EPYC)."]}